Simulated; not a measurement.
{"formula": "ScPt2Au", "space_group": "P4/mmm", "property": "optical response and colour of a metal", "method": {"name": "r²SCAN", "program": "dft", "known_error": "In our tests on 21 metals, its reflectance near 633 nm missed the measured one by 4 percentage points in the median, but by 19 to 28 in copper, TiN and AuAl₂, and in an earlier test by 38 in VN."}, "notes": ["The spectrum is that of independent particles, without local fields or spin–orbit coupling. The free electrons' damping isn't calculated, but taken as 0.1 eV. The transitions between bands are smeared by 0.1 eV, and their lifetimes, which would smooth peaks and dips, are left out.", "A reflectance is a flat surface's at normal incidence, and the colour is that of its mirror reflection in daylight. They and ε are means over polarisations. The film is free-standing and has that mean ε, and the sunlight is AM1.5G. The sphere is far smaller than the wavelength, and a value for a range is a mean over photon energy.", "r²SCAN puts the filled d bands of Au too high, so any transitions from them begin too low, in a true metal by some tenths of an eV.", "The lowest plasmon is taken as the first energy at which ε₁ rises through zero with an ε₂ under 2, or under 5 if that zero is sharp. The strongest peak of energy loss can lie far higher. Over 8 eV ε₁ often grazes zero, so the plasmon can be many eV wide, and another zero could have counted. Its energy hasn't been tested against measurement."], "values": {"unscreened_plasma_energy_of_free_electrons_eV": 2.54, "polarisation_of_plasmon_and_onset": "none, as they are those of the mean ε", "lowest_plasmon_eV": 11.36, "interband_onset_eV": null, "reflectance_percent": {"450 nm": 70, "550 nm": 66, "633 nm": 64, "650 nm": 63}, "permittivity_at_633_nm": {"ε1": 22, "ε2": 49}, "interband_ε2": {"0.5 eV": 0.02, "0.75 eV": 0.82, "1 eV": 9.7, "1.25 eV": 20, "1.5 eV": 29, "2 eV": 49, "3 eV": 17, "5 eV": 7.4}, "colour_CIELAB": {"L*": 85, "a*": -1, "b*": -3, "C*": 3}, "sunlight_absorbed_by_an_opaque_piece_percent": 40, "daylight_through_a_10_nm_film_percent": 7, "width_of_hyperbolic_range_eV": 0.0, "absorption_of_a_small_sphere_in_water_um2_per_um3": {"400 to 700 nm": 7.5, "700 to 1350 nm": 1.3}, "mean_interband_ε2_from_800_to_2500_nm": 12}, "structure": {"cell": {"a": 4.083, "c": 3.912}, "sites": [["Sc", "1a", 0, 0, 0], ["Pt", "2e", 0, 0.5, 0.5], ["Au", "1c", 0.5, 0.5, 0]], "relaxed_in": "r²SCAN", "starting_structure": "a calculated one from the Alexandria database"}, "ground_state": {"method": "r²SCAN", "program": "dft", "energy_above_hull_meV_per_atom": 6, "magnetic_order": "none"}, "notes_on_the_results": {"notes": ["The free electrons' plasma energy is 2.54 eV (2.5 across c and 2.6 along c). The mean ε₁ first rises through zero at 0.43 eV, but with an ε₂ of 7.7 that is too damped to count as a plasmon. The lowest zero that is sharp, or has little loss, is the plasmon at 11.36 eV.", "Up to 8 eV, the mean ε₂ of the transitions between bands has local peaks of 51 at 2.2 eV and 14 at 4.0 eV. It is already over 1 at 0.3 eV, the lowest energy that is looked at, so no onset is given. But it falls under 1 higher up. Counting only energies below 5 eV, it stays there longest from 0.31 eV, and that stretch ends at 0.76 eV. A clear window, in which it stays under 1 just above the plasmon, is looked for only where the plasmon lies under 5 eV.", "At 633 nm, depending on the polarisation, it reflects 65% across c and 62% along c, a contrast of 3 points.", "Between 0.5 and 5 eV, a small sphere of it in water absorbs with its most prominent peak at 3.56 eV, where its cross-section for each volume is 35 μm² per μm³ and ε is −3.5 + 9.3i for the polarisation that absorbs most. By 5 eV that cross-section has risen further, to 73. The sphere's plasmon needs ε₁ near −3.5 and a small ε₂.", "From 3.45 eV to 3.70 eV, ε₁ is negative for one polarisation and positive for another. But to count as hyperbolic it has to be larger in size than ε₂ in both, and no such range is 0.05 eV wide. Within that stretch it comes nearest at 3.60 eV, where ε is −2.6 + 9.4i across c and 1.8 + 16i along c."]}, "run_times": {"this_property": ["r²SCAN single point with independent-particle optics (4 atoms, 896 k-points, 448-point k-mesh for the optics, 71 bands, k·p interpolation between the k-points): 29 s on 4 vCPUs (AMD EPYC)."]}}